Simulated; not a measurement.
{"formula": "La5Cu2Ga5", "space_group": "C2/m", "property": "relaxed structure and formation energy", "method": {"name": "r²SCAN", "program": "dft", "known_error": "On alloys and other crystals with few anions or none in our tests, it missed measured formation enthalpies by 0.05 eV per atom and volumes by 1.5% on average. Its competing phases and elements may have used any of our builds. Put on one zero, their energies agreed within 0.13 meV per atom in nine of ten, but about one magnetic run in fifty ended in another state."}, "notes": ["A learned potential took the relaxation's first steps, and DFT finished it. No distortion of lower symmetry was looked for, except any that an order of spins or orbitals brings, so the crystal may be unstable against one.", "The hull is built from a list of measured and predicted phases of these elements, in the same method. Most of those were relaxed by a learned potential and then loosely by DFT, which in a few left the potential's cell as it was.", "In our tests the cohesive energies of 22 transition metals missed by 0.4 eV per atom on average, and a compound carries its elements' errors in proportion.", "The states at the Fermi level are averaged over about 0.1 eV.", "A label such as La1 counts that element's sites, in the structure's order.", "The formation energy is relative to double hcp La, fcc Cu and α-Ga.", "Our list of phases has no other structure of this formula, so none was compared."], "values": {"formation_energy_eV_per_atom": -0.521, "energy_above_hull_meV_per_atom": 78, "cohesive_energy_eV_per_atom": 3.99, "band_gap_eV": 0.0, "states_at_fermi_level_per_eV_per_atom": 0.77, "unenhanced_sommerfeld_coefficient_mJ_per_K2_per_mol_of_atoms": 1.81, "density_g_per_cm3": 6.46, "volume_Å3_per_atom": 25.06, "magnetic_order": "none", "dimensions_of_bonding": 3, "is_polar": false, "nearest_neighbours_Å": {"Cu–Ga": 2.52, "Ga–Ga": 2.61, "La–Cu": 3.13, "La–Ga": 3.15}, "neighbours": {"La1": "4 Cu at 3.13 Å, 6 Ga (4 at 3.20 and 2 at 3.33 Å) and 2 La at 4.03 Å", "La2": "7 Ga at 3.17 to 3.43 Å, 3 Cu (1 at 3.19 and 2 at 3.23 Å) and 4 La (1 at 3.32, 2 at 3.91 and 1 at 4.03 Å)", "La3": "1 Cu at 3.13 Å, 7 Ga at 3.15 to 3.51 Å and 1 La at 3.32 Å", "Cu": "3 Ga (2 at 2.52 and 1 at 2.55 Å) and 6 La (3 at 3.13, 1 at 3.19 and 2 at 3.23 Å)", "Ga1": "2 Ga at 2.61 Å (180° apart) and 8 La (4 at 3.43 and 4 at 3.51 Å)", "Ga2": "2 Cu at 2.52 Å, 1 Ga at 2.61 Å and 6 La at 3.17 to 3.33 Å", "Ga3": "1 Cu at 2.55 Å and 7 La at 3.15 to 3.30 Å"}, "lowest_mixture_of_other_formulas": [{"formula": "La2Ga3", "space_group": "Cmcm", "share_of_atoms": 0.417, "formation_energy_eV_per_atom": -0.768, "structure_is_from": "Alexandria"}, {"formula": "LaGa", "space_group": "Cmcm", "share_of_atoms": 0.333, "formation_energy_eV_per_atom": -0.69, "structure_is_from": "the Materials Project"}, {"formula": "LaCu2", "space_group": "P6/mmm", "share_of_atoms": 0.25, "formation_energy_eV_per_atom": -0.195, "structure_is_from": "the Materials Project"}], "energy_above_that_mixture_meV_per_atom": 78}, "structure": {"cell": {"a": 15.671, "b": 4.269, "c": 11.403, "beta": 127.96}, "sites": [["La", "2a", 0, 0, 0], ["La", "4i", 0.2942, 0, 0.4017], ["La", "4i", 0.3741, 0, 0.1909], ["Cu", "4i", 0.4012, 0, 0.7463], ["Ga", "2c", 0, 0, 0.5], ["Ga", "4i", 0.0671, 0, 0.3396], ["Ga", "4i", 0.3092, 0, 0.8687]], "relaxed_in": "r²SCAN", "before_relaxation": {"source": "a calculated one from the Alexandria database", "space_group": "C2/m", "cell": {"a": 15.781, "b": 4.269, "c": 11.514, "beta": 128.6}, "sites": [["La", "2a", 0, 0, 0], ["La", "4i", 0.2933, 0, 0.4015], ["La", "4i", 0.3741, 0, 0.191], ["Cu", "4i", 0.4022, 0, 0.7493], ["Ga", "2c", 0, 0, 0.5], ["Ga", "4i", 0.0674, 0, 0.3399], ["Ga", "4i", 0.3092, 0, 0.8716]]}}, "notes_on_the_results": {"notes": ["No lower state came from starting with parallel or opposed spins."]}, "run_times": {"relaxation_and_ground_state": ["The learned potential PET-MAD, first guess at the structure, which DFT may not use (12 atoms): 11 s on 4 vCPUs (Intel Xeon).", "r²SCAN single point, 3 runs (12 atoms): from 21 s (144 k-points, light settings) to 44 s (40 k-points, spin-polarised) on 4 vCPUs, summing to 89 s.", "r²SCAN single point, 10 runs: from 7 s to 54 s (both of those: 12 atoms, 120 k-points, spin-polarised, light settings) on 16 vCPUs, summing to 3.4 min.", "r²SCAN relaxation (12 atoms, 160 k-points, 7 steps): 49 s on 16 vCPUs (Intel Xeon).", "r²SCAN single point with band energies (12 atoms, 180 k-points, bands at 225 k-points): 48 s on 16 vCPUs (Intel Xeon).", "Together these used 87 vCPU-minutes."]}}